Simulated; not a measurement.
{"formula": "Sr3Zn2Ge4", "space_group": "C2/m", "property": "Bader charges", "method": {"name": "r²SCAN, with Bader's analysis of the density", "program": "our DFT code", "known_error": "In our tests on over 100 crystals, our DFT code's and VASP's mean charges of an element differed by 0.01 e in the median, and by about 0.3 e at most, in perchlorates, where our DFT code's match a calculation with all the electrons."}, "notes": ["Sites are numbered by element in the order of the structure's list, and are given only where an element's atoms differ by 0.05 e or more.", "A Bader charge is not an oxidation state: in a salt it's usually smaller, and in an alloy it also counts how the atoms share the space.", "Our own script averages the atoms' charges, and gives any maximum of the density on a bond between two like atoms of a non-metal or metalloid to those atoms.", "Electrons between the atoms, as in an electride, count as an atom's unless the density has a maximum there."], "values": {"mean_charges_e": {"Sr": 1.38, "Zn": -0.15, "Ge": -0.96}, "charges_of_unlike_sites_e": {"Ge1": -1.04, "Ge2": -0.88}, "mean_basin_volumes_Å3": {"Sr": 20.2, "Zn": 20.8, "Ge": 29.7}}, "structure": {"cell": {"a": 11.892, "b": 4.296, "c": 8.694, "beta": 96.11}, "sites": [["Sr", "2a", 0, 0, 0], ["Sr", "4i", 0.3386, 0, 0.3296], ["Zn", "4i", 0.3845, 0, 0.7122], ["Ge", "4i", 0.0608, 0, 0.3885], ["Ge", "4i", 0.2925, 0, 0.9511]], "relaxed_in": "r²SCAN", "starting_structure": "a calculated one from the Alexandria database"}, "ground_state": {"method": "r²SCAN", "program": "our DFT code", "energy_above_hull_meV_per_atom": 0, "magnetic_order": "none"}, "run_times": {"this_property": ["Our DFT code, r²SCAN single point with Bader charges (9 atoms, 432 k-points): 9 s on 16 vCPUs (AMD EPYC)."]}}